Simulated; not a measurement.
{"formula": "HfNiGe", "space_group": "Pnma", "property": "surface energy and work function", "of": {"face": "(1 0 0)", "termination": "Hf, with Ni at 1.02 Å beneath it as cut"}, "method": {"name": "r²SCAN on a slab", "program": "dft", "known_error": "In our r²SCAN tests, work functions were 0.2 eV too low on average and up to 0.7 (37 faces of 16 crystals), and five elements' mean surface energies within 21% of measurement; compounds' are untested."}, "notes": ["The slab has no spin, so any moment that Ni would take up at the face is left out.", "The surface stress is rough: in our test on one face of a metal, it went from 0.8 to 1.9 N/m with the mesh and the thickness.", "The cut isn't flat, but goes round some atoms.", "The cut breaks 21.4 Hf–Ge (2.74 to 2.77 Å), 21.4 Hf–Ni (2.82 to 3.08 Å), 14.3 Hf–Hf (3.36 to 3.38 Å), 7.1 Ni–Ge (2.46 Å) and 7.1 Ni–Ni (2.79 Å) bonds per nm², for the two new faces together.", "The slab is bare and stoichiometric. A learned potential (PET-OMat) chose its cut and starting positions, from which r²SCAN relaxed it. A reconstruction may have been missed, and no other thickness was tried.", "The values leave out spin–orbit coupling.", "The remaining notes are on the crystal's structure and ground state.", "A real form can lie above another if it is made at high pressure or temperature. DFT can also misrank two forms, as r²SCAN puts rutile above anatase, and hcp Co above bcc."], "values": {"surface_energy_J_per_m2": 2.43, "work_function_eV": 2.97, "tensile_surface_stress_averaged_over_directions_N_per_m": 0.8, "outer_atoms_move_out_from_slab_middle_A": {"Hf": -0.35}}, "structure": {"cell": {"a": 6.49, "b": 3.848, "c": 7.269}, "sites": [["Hf", "4c", 0.0184, 0.25, 0.1902], ["Ni", "4c", 0.1389, 0.25, 0.5622], ["Ge", "4c", 0.2652, 0.25, 0.8851]], "relaxed_in": "r²SCAN", "starting_structure": "a calculated one from the Materials Project", "slab": {"atoms": 24, "thickness_A": 13.0, "surface_cell": {"a": 3.85, "b": 7.27, "gamma": 90.0}}}, "ground_state": {"method": "r²SCAN", "program": "dft", "energy_above_hull_meV_per_atom": 37, "magnetic_order": "none"}, "notes_on_the_results": {"notes": ["Another cut of this face gives 2.52 J/m².", "The remaining notes are on the crystal's structure and ground state.", "The crystal lies 37 meV per atom above another structure of this formula, one built by analogy with a form of HfNiSn, in space group F-43m."]}, "run_times": {"this_property": ["The learned potential PET-OMat, first guess at the structure, which DFT may not use (12 atoms): 9 s on 4 vCPUs (AMD EPYC).", "The learned potential PET-OMat, screening and relaxations of candidate slabs, 3 runs (at most 112 atoms): from 66 s (1 face) to 4.4 min (13 faces) on 16 vCPUs (AMD EPYC), summing to 6.6 min.", "r²SCAN relaxation in a fixed cell, 4 runs (cell with vacuum): from 34 s (24 atoms, 50 k-points, 7 steps) to 1.8 min (36 atoms, 40 k-points, 7 steps) on 16 vCPUs (AMD EPYC), summing to 3.6 min.", "r²SCAN single point, 7 runs: from 23 s (12 atoms, 1,215 k-points) to 86 s (36 atoms, 90 k-points, cell with vacuum) on 16 vCPUs (AMD EPYC), summing to 4.8 min.", "Together these used 4.0 vCPU-hours.", "These runs were for 4 cuts of its faces together."]}}